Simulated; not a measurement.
{"formula": "Ca2Ru0.5Sb1.5O7", "space_group": "Fd-3m", "property": "random alloy", "of": {"alloy": "Ca2(Ru1-xSbx)2O7", "x": 0.75}, "method": {"name": "r²SCAN on a special quasirandom cell of 88 atoms, at 0 K and without the entropy of mixing; the gap is HSE06's without spin–orbit coupling, from that cell's highest filled level to its lowest empty one", "program": "The DFT code, and icet 4.0 for the arrangement", "known_error": "In our one test on a magnet of a 4d or 5d metal HSE06's gap was about 2 eV wider than the measured one, and in 44 magnetic insulators of 3d metals it missed by 0.7 eV on average."}, "notes": ["The gap is that of one small arrangement, whose outermost levels may lie on a few atoms, so it can differ in a larger cell.", "In our tests two codes' mixing energies differed by up to 1.3 meV per atom, which here would be 0.04 eV in the interaction parameter.", "Without a U, r²SCAN's gap in a compound with moments on an open d shell can be several times too narrow, or missing.", "HSE06 can hold up the moments of an open d shell, and open a false gap in a compound that is really a metal, or make a real gap far too wide.", "r²SCAN can choose the wrong magnetic order for an end member, or give one to a crystal that really has none.", "Spin–orbit coupling is left out, though it is strong on Ru, and can change or remove the moments, and with them the order and any gap.", "The cell holds only 4 Ru atoms, so it is a rough stand-in for a random alloy.", "The distances are means over each shared site's 6 nearest atoms.", "The formation energy is relative to fcc Ca, rhombohedral Sb, hcp Ru and O₂ molecules."], "caution": "Some of these results are doubtful; see the notes after them.", "values": {"band_gap_eV": 0.82, "mixing_energy_meV_per_atom": 7.9, "interaction_parameter_eV_per_shared_site": 0.231, "formation_energy_eV_per_atom": -2.235, "net_spin_moment_μB_per_atom": null, "mean_sizes_of_spin_moments_in_atomic_spheres_μB": {"Ru": 1.53}, "density_g_per_cm3": 5.15, "volume_Å3_per_atom": 12.47, "volume_above_vegards_law_percent": 0.2, "mean_nearest_neighbour_distances_Å": {"Ru–O": 1.95, "Sb–O": 1.98}}, "structure": {"origin_choice": 2, "cell": {"a": 10.314}, "sites": [["Ca", "16c", 0, 0, 0], [{"Ru": 0.25, "Sb": 0.75}, "16d", 0.5, 0.5, 0.5], ["O", "8a", 0.125, 0.125, 0.125], ["O", "48f", 0.4276, 0.125, 0.125]], "relaxed_in": "r²SCAN", "starting_structure": "one between the relaxed Ca2Ru2O7 and Ca2Sb2O7, both begun in the structure of Ca2Ru2O7, which is a calculated one from the Materials Project"}, "ground_state": {"method": "r²SCAN", "program": "dft", "energy_above_hull_meV_per_atom": 30}, "notes_on_the_results": {"notes": ["Those differ slightly, which adds to the error of any difference between the runs, and can by itself fail a check.", "Among measured and predicted phases the hull is of Ca2Sb2O7 (Imma) and Ca2Ru2O7 (Ima2), and lies 22 meV per atom below the end members in this structure, from which the mixing energy is taken.", "The mixing energy takes the end members on the cell's own k-points, and would be 7.9 meV per atom with them on their usual meshes. In our tests on small cells of metals, the k-points left errors of up to 4 meV per atom in the mixing energy.", "The cell's spins were started in the antiferromagnetic order that was found for Ca2Ru2O7. No other start was tried, so a lower state may exist, and a real alloy's spins may be disordered. The mixing energy is taken from each end member's own lowest state, which for Ca2Sb2O7 has no moments.", "The cell's net moment of 0.07 μB per atom doesn't count as a value, since it depends on how this one arrangement shares the atoms between the two directions of spin.", "The structure is the supercell's average, in Ca2Ru2O7's symmetry, and the atoms lie up to 0.11 Å from its sites. A learned potential took the relaxation's first steps, and DFT finished it."]}, "run_times": {"this_property": ["r²SCAN single point, 4 runs (22 atoms): from 7 s (5×5×5 k-mesh, light settings) to 15 s (4×4×4 k-mesh, spin-polarised) on 4 vCPUs (AMD EPYC), summing to 46 s.", "r²SCAN single point, 9 runs (spin-polarised): from 14 s (22 atoms, 5×5×5 k-mesh, light settings) to 30 s (44 atoms, 245 k-points) on 16 vCPUs, summing to 3.0 min.", "r²SCAN relaxation, 3 runs (spin-polarised): from 15 s (22 atoms, 6×6×6 k-mesh, 5 steps) to 71 s (44 atoms, 72 k-points, 6 steps) on 16 vCPUs (AMD EPYC), summing to 2.5 min.", "r²SCAN single point with band energies, 3 runs (44 atoms, 72 k-points, spin-polarised): from 40 s (bands at 7 k-points) to 1.7 min (bands at 32 k-points) on 16 vCPUs, summing to 3.4 min.", "The learned potential PET-MAD, first guess at the structure, which DFT may not use (22 atoms): 13 s on 4 vCPUs (Intel Xeon).", "r²SCAN single point, 3 runs (22 atoms): from 11 s (5×5×5 k-mesh) to 64 s (400 k-points) on 4 vCPUs (AMD EPYC), summing to 91 s.", "r²SCAN single point, 3 runs (spin-polarised): from 1.8 min (44 atoms, 200 k-points) to 9.5 min (88 atoms, 100 k-points) on 16 vCPUs (AMD EPYC), summing to 15 min.", "r²SCAN relaxation (22 atoms, 4×4×4 k-mesh, 5 steps): 14 s on 4 vCPUs (AMD EPYC).", "r²SCAN relaxation (88 atoms, 3×3×3 k-mesh, spin-polarised, 5 steps): 4.9 min on 16 vCPUs (AMD EPYC).", "r²SCAN single point with band energies, 3 runs: from 8 s (22 atoms, 5×5×5 k-mesh, bands at 32 k-points) to 21 min (88 atoms, 100 k-points, bands at 155 k-points, spin-polarised) on 16 vCPUs (AMD EPYC), summing to 31 min.", "r²SCAN single point with band energies (22 atoms, 5×5×5 k-mesh, bands at 2 k-points): 9 s on 4 vCPUs (AMD EPYC).", "The learned potential PET-OMat, relaxations of the shaken end members, with the choice of their supercell (88 atoms): 32 s on 4 vCPUs (Intel Xeon).", "icet and the learned potential PET-OMat, search for a special quasirandom structure, and its relaxation to start DFT from (88 atoms): 40 s on 4 vCPUs (AMD EPYC).", "HSE06 single point, 2 runs (88 atoms, 8 k-points, spin-polarised): 2.9 to 4.6 min each on 32 vCPUs (AMD EPYC).", "PBEsol+U single point, 5 runs (88 atoms, 4 k-points, spin-polarised): 23 to 46 s each on 16 vCPUs (AMD EPYC), summing to 3.2 min.", "PBEsol+U search for the lowest filling of the orbitals (88 atoms, 4 k-points, spin-polarised, light settings): 9.6 min on 16 vCPUs (AMD EPYC).", "PBEsol+U single point (88 atoms, 4 k-points, spin-polarised): 87 s on 16 vCPUs (AMD EPYC).", "Together these used 24 vCPU-hours.", "Its runs, timed or not, include those on its pure end members."]}}